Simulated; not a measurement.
{"formula": "WCr2", "space_group": "Fd-3m", "property": "plasma frequency and Fermi velocity", "method": {"name": "r²SCAN", "program": "The DFT code and BoltzTraP2 26.3.1", "known_error": "In our tests on 28 metals, its plasma frequencies missed the measured ones by 13% in the median and were mostly too high, most of all in the magnets Fe and FeSn, at 1.7 and 2.6 times the measured."}, "notes": ["BoltzTraP2 interpolated the bands from 220 irreducible k-points. The sums over the Fermi surface are at 300 K, without spin–orbit coupling. The plasma frequency is Drude's, unscreened. All electrons are taken to have one mean free path λ, which isn't calculated. Correlations that make electrons heavier are left out.", "The remaining notes are on the crystal's structure and ground state.", "r²SCAN puts the magnetic metals Cr, Fe and Co too low in energy beside many of their compounds, so one that has been made can seem unstable, most of all where that element is among its competing phases."], "values": {"plasma_frequency_eV": 3.51, "rms_fermi_velocity_1e5_m_per_s": 2.21, "resistivity_times_mean_free_path_1e-16_ohm_m2": 10.0}, "structure": {"origin_choice": 2, "cell": {"a": 6.765}, "sites": [["W", "8a", 0.125, 0.125, 0.125], ["Cr", "16d", 0.5, 0.5, 0.5]], "relaxed_in": "r²SCAN", "starting_structure": "a calculated one from the Open Quantum Materials Database"}, "ground_state": {"method": "r²SCAN", "program": "dft", "energy_above_hull_meV_per_atom": 268, "magnetic_order": "none"}, "notes_on_the_results": {"notes": ["On their own k-mesh, these sums have 1.25 states per eV and atom at the Fermi level."]}, "run_times": {"this_property": ["r²SCAN single point with band energies, 5 runs (6 atoms, 8×8×8 k-mesh): from 7 s (bands at 45 k-points) to 17 s (bands at 320 k-points) on 4 vCPUs (AMD EPYC), summing to 59 s.", "BoltzTraP2, band interpolation and Boltzmann transport, 3 runs (6 atoms, 6 bands): from 7 s (45 irreducible k-points) to 8 s (220 irreducible k-points) on 4 vCPUs (AMD EPYC), summing to 23 s.", "Together these used 5.5 vCPU-minutes."]}}